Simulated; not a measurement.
{"formula": "Mg48Si34O85(OH)62", "space_group": "Pm", "property": "a calculation that gave no result", "of": "relaxed structure and ground state", "method": {"name": "MS2", "program": "VASP 6.6.1", "in_general": "The crystal is relaxed with density functional theory in VASP, a plane-wave PAW code, using MS2, a meta-GGA functional, with spin. DFT starts from a learned potential's guess (PET-MAD or PET-OMat) where that lies near the starting structure, and from the starting structure too where the guess goes far. A few collinear magnetic orders are tried wherever a moment survives, and the relaxation keeps the starting symmetry unless such an order lowers it. All this is at 0 K, for perfectly ordered crystals, without zero-point energy, spin–orbit coupling, a Hubbard U or long-range dispersion forces. VASP gives the energies, forces and stresses, and our own optimiser moves the atoms and the cell, with the stress corrected for the finite cutoff. In our tests, runs on one structure settled in states up to 0.17 eV per atom apart, and volumes were up to 8% too small."}, "notes": ["Its times may leave out other runs that it had begun."], "structure": {"relaxed_in": null, "starting_structure": "a measured one from the Crystallography Open Database", "before_relaxation": {"space_group": "Pm", "cell": {"a": 7.263, "b": 9.251, "c": 43.505, "beta": 91.32}, "sites": [["Mg", "1a", 0, 0, 0], ["Mg", "1a", 0.0065, 0, 0.2498], ["Mg", "1a", 0.0219, 0, 0.1245], ["Mg", "1a", 0.8448, 0, 0.6256], ["Mg", "1a", 0.8573, 0, 0.5014], ["Mg", "1a", 0.8692, 0, 0.7502], ["Mg", "1a", 0.9219, 0, 0.3759], ["Mg", "1a", 0.9344, 0, 0.8756], ["Mg", "1b", 0.0139, 0.5, 0.0623], ["Mg", "1b", 0.0186, 0.5, 0.1872], ["Mg", "1b", 0.8453, 0.5, 0.5637], ["Mg", "1b", 0.8519, 0.5, 0.6878], ["Mg", "1b", 0.8815, 0.5, 0.4389], ["Mg", "1b", 0.8974, 0.5, 0.813], ["Mg", "1b", 0.9692, 0.5, 0.3127], ["Mg", "1b", 0.9721, 0.5, 0.9379], ["Mg", "2c", 0.0014, 0.3338, 0.2498], ["Mg", "2c", 0.0011, 0.3336, 0.9999], ["Mg", "2c", 0.014, 0.1661, 0.0622], ["Mg", "2c", 0.0161, 0.1661, 0.1872], ["Mg", "2c", 0.0194, 0.3332, 0.1244], ["Mg", "2c", 0.8447, 0.3335, 0.6253], ["Mg", "2c", 0.8459, 0.1667, 0.5635], ["Mg", "2c", 0.8517, 0.1667, 0.6877], ["Mg", "2c", 0.8559, 0.3336, 0.5012], ["Mg", "2c", 0.8681, 0.3334, 0.75], ["Mg", "2c", 0.8794, 0.1657, 0.4388], ["Mg", "2c", 0.8963, 0.166, 0.8128], ["Mg", "2c", 0.921, 0.3336, 0.376], ["Mg", "2c", 0.9345, 0.3334, 0.8757], ["Mg", "2c", 0.9686, 0.1669, 0.3129], ["Mg", "2c", 0.9715, 0.1661, 0.9382], ["H", "1a", 0.1405, 0, 0.5445], ["H", "1a", 0.1405, 0, 0.6676], ["H", "1a", 0.1755, 0, 0.4204], ["H", "1a", 0.1815, 0, 0.7905], ["H", "1a", 0.2265, 0, 0.9153], ["H", "1a", 0.2555, 0, 0.2949], ["H", "1a", 0.2765, 0, 0.0413], ["H", "1a", 0.2845, 0, 0.1673], ["H", "1a", 0.5725, 0, 0.5842], ["H", "1a", 0.5845, 0, 0.7096], ["H", "1a", 0.5985, 0, 0.4579], ["H", "1a", 0.6355, 0, 0.8355], ["H", "1a", 0.6605, 0, 0.3304], ["H", "1a", 0.6875, 0, 0.9601], ["H", "1a", 0.7175, 0, 0.206], ["H", "1a", 0.7265, 0, 0.0832], ["H", "1b", 0.1325, 0.5, 0.6066], ["H", "1b", 0.1525, 0.5, 0.4822], ["H", "1b", 0.1535, 0.5, 0.729], ["H", "1b", 0.2105, 0.5, 0.8528], ["H", "1b", 0.2135, 0.5, 0.3575], ["H", "1b", 0.2605, 0.5, 0.9781], ["H", "1b", 0.2765, 0.5, 0.2302], ["H", "1b", 0.2845, 0.5, 0.1045], ["H", "1b", 0.5745, 0.5, 0.6464], ["H", "1b", 0.5785, 0.5, 0.521], ["H", "1b", 0.6095, 0.5, 0.7728], ["H", "1b", 0.6285, 0.5, 0.3937], ["H", "1b", 0.6535, 0.5, 0.8976], ["H", "1b", 0.6925, 0.5, 0.2674], ["H", "1b", 0.7105, 0.5, 0.0217], ["H", "1b", 0.7255, 0.5, 0.145], ["H", "2c", 0.2295, 0.3324, 0.9156], ["H", "2c", 0.2495, 0.3331, 0.295], ["H", "2c", 0.2625, 0.1679, 0.9787], ["H", "2c", 0.2785, 0.333, 0.0418], ["H", "2c", 0.2795, 0.1669, 0.2303], ["H", "2c", 0.2815, 0.333, 0.1671], ["H", "2c", 0.2845, 0.1688, 0.1042], ["H", "2c", 0.5745, 0.1671, 0.5208], ["H", "2c", 0.5755, 0.3332, 0.5842], ["H", "2c", 0.5765, 0.1661, 0.6468], ["H", "2c", 0.5835, 0.3339, 0.7097], ["H", "2c", 0.5995, 0.332, 0.4584], ["H", "2c", 0.6035, 0.1664, 0.7729], ["H", "2c", 0.6245, 0.167, 0.3941], ["H", "2c", 0.6355, 0.3321, 0.8356], ["Si", "2c", 0.2237, 0.1664, 0.6068], ["Si", "2c", 0.2259, 0.3341, 0.5465], ["Si", "2c", 0.2276, 0.334, 0.6672], ["Si", "2c", 0.2363, 0.1654, 0.487], ["Si", "2c", 0.2411, 0.1661, 0.7277], ["Si", "2c", 0.2642, 0.3342, 0.4275], ["Si", "2c", 0.2656, 0.3336, 0.7876], ["Si", "2c", 0.3015, 0.1654, 0.8468], ["Si", "2c", 0.3011, 0.1663, 0.3674], ["Si", "2c", 0.5653, 0.1646, 0.9033], ["Si", "2c", 0.5739, 0.3353, 0.3224], ["Si", "2c", 0.605, 0.3339, 0.9627], ["Si", "2c", 0.6117, 0.1656, 0.2631], ["Si", "2c", 0.624, 0.1663, 0.0222], ["Si", "2c", 0.6313, 0.3332, 0.2032], ["Si", "2c", 0.6352, 0.3326, 0.0825], ["Si", "2c", 0.6374, 0.1655, 0.1428], ["O", "1a", 0.0028, 0, 0.5445], ["O", "1a", 0.0045, 0, 0.6676], ["O", "1a", 0.0376, 0, 0.4204], ["O", "1a", 0.0417, 0, 0.7905], ["O", "1a", 0.0889, 0, 0.9153], ["O", "1a", 0.116, 0, 0.2949], ["O", "1a", 0.1405, 0, 0.0413], ["O", "1a", 0.1491, 0, 0.1673], ["O", "1a", 0.3033, 0, 0.6045], ["O", "1a", 0.3166, 0, 0.4851], ["O", "1a", 0.3227, 0, 0.7249], ["O", "1a", 0.3697, 0, 0.8394], ["O", "1a", 0.3748, 0, 0.3688], ["O", "1a", 0.4905, 0, 0.9124], ["O", "1a", 0.5205, 0, 0.2613], ["O", "1a", 0.5505, 0, 0.1436], ["O", "1a", 0.5535, 0, 0.0225], ["O", "1a", 0.7071, 0, 0.5842], ["O", "1a", 0.7215, 0, 0.7096], ["O", "1a", 0.7366, 0, 0.4579], ["O", "1a", 0.7726, 0, 0.8355], ["O", "1a", 0.7987, 0, 0.3304], ["O", "1a", 0.8263, 0, 0.9601], ["O", "1a", 0.856, 0, 0.206], ["O", "1a", 0.8641, 0, 0.0832], ["O", "1b", 0.0136, 0.5, 0.4822], ["O", "1b", 0.0164, 0.5, 0.729], ["O", "1b", 0.0731, 0.5, 0.8528], ["O", "1b", 0.0749, 0.5, 0.3575], ["O", "1b", 0.1242, 0.5, 0.9781], ["O", "1b", 0.1383, 0.5, 0.2302], ["O", "1b", 0.1491, 0.5, 0.1045], ["O", "1b", 0.3058, 0.5, 0.5451], ["O", "1b", 0.3102, 0.5, 0.6655], ["O", "1b", 0.3417, 0.5, 0.7827], ["O", "1b", 0.3438, 0.5, 0.4268], ["O", "1b", 0.4635, 0.5, 0.3174], ["O", "1b", 0.5265, 0.5, 0.9648], ["O", "1b", 0.5485, 0.5, 0.2056], ["O", "1b", 0.5545, 0.5, 0.0827], ["O", "1b", 0.711, 0.5, 0.6464], ["O", "1b", 0.716, 0.5, 0.521], ["O", "1b", 0.7479, 0.5, 0.7728], ["O", "1b", 0.7666, 0.5, 0.3937], ["O", "1b", 0.7926, 0.5, 0.8976], ["O", "1b", 0.8311, 0.5, 0.2674], ["O", "1b", 0.8494, 0.5, 0.0217], ["O", "1b", 0.863, 0.5, 0.145], ["O", "1b", 0.9961, 0.5, 0.6066], ["O", "2c", 0.003, 0.166, 0.6064], ["O", "2c", 0.0105, 0.3344, 0.5449], ["O", "2c", 0.014, 0.3332, 0.6681], ["O", "2c", 0.0183, 0.1665, 0.4834], ["O", "2c", 0.0206, 0.1664, 0.7293], ["O", "2c", 0.0428, 0.3328, 0.4215], ["O", "2c", 0.0468, 0.3329, 0.791], ["O", "2c", 0.0773, 0.1677, 0.3579], ["O", "2c", 0.0812, 0.168, 0.8536], ["O", "2c", 0.0902, 0.3324, 0.9156], ["O", "2c", 0.1121, 0.3331, 0.295], ["O", "2c", 0.1232, 0.1679, 0.9787], ["O", "2c", 0.1378, 0.1669, 0.2303], ["O", "2c", 0.1419, 0.333, 0.0418], ["O", "2c", 0.1466, 0.333, 0.1671], ["O", "2c", 0.1499, 0.1688, 0.1042], ["O", "2c", 0.307, 0.2624, 0.5773], ["O", "2c", 0.3106, 0.2381, 0.638], ["O", "2c", 0.3122, 0.2409, 0.5179], ["O", "2c", 0.3208, 0.2614, 0.6985], ["O", "2c", 0.3246, 0.2598, 0.4596], ["O", "2c", 0.3348, 0.233, 0.7588], ["O", "2c", 0.3638, 0.2664, 0.8179], ["O", "2c", 0.3855, 0.2453, 0.4027], ["O", "2c", 0.4425, 0.2237, 0.8748], ["O", "2c", 0.4725, 0.2343, 0.3458], ["O", "2c", 0.5034, 0.2647, 0.9323], ["O", "2c", 0.5158, 0.262, 0.2889], ["O", "2c", 0.5359, 0.247, 0.9923], ["O", "2c", 0.5441, 0.2375, 0.2306], ["O", "2c", 0.5508, 0.2533, 0.0511], ["O", "2c", 0.5533, 0.2586, 0.1709], ["O", "2c", 0.5568, 0.244, 0.1112], ["O", "2c", 0.7079, 0.3332, 0.5842], ["O", "2c", 0.7115, 0.1661, 0.6468], ["O", "2c", 0.7136, 0.1671, 0.5208], ["O", "2c", 0.7211, 0.3339, 0.7097], ["O", "2c", 0.7383, 0.332, 0.4584], ["O", "2c", 0.7434, 0.1664, 0.7729], ["O", "2c", 0.7616, 0.167, 0.3941], ["O", "2c", 0.7718, 0.3321, 0.8356], ["O", "2c", 0.7912, 0.1664, 0.8978], ["O", "2c", 0.7923, 0.3322, 0.3305], ["O", "2c", 0.825, 0.3338, 0.9604], ["O", "2c", 0.8309, 0.1652, 0.2679], ["O", "2c", 0.8511, 0.167, 0.0217], ["O", "2c", 0.8588, 0.333, 0.206], ["O", "2c", 0.8642, 0.1667, 0.1446], ["O", "2c", 0.8661, 0.3326, 0.0832]]}}, "notes_on_the_results": {"notes": ["VASP was stopped at our time limit for one cycle."]}, "run_times": {"this_calculation": ["The learned potential PET-MAD, first guess at the structure, which DFT may not use (291 atoms): 5.5 min on 4 vCPUs (AMD EPYC).", "VASP, MS2 single point, 3 runs (291 atoms): from 2.7 h (12 k-points) to 5.2 h (6 k-points, spin-polarised, light settings) on 32 vCPUs (AMD EPYC), summing to 13 h.", "The learned potential PET-OMat, finite-difference Hessian to precondition DFT's relaxation, 2 runs (291 atoms): 8.5 to 15 min each on 4 vCPUs.", "VASP, MS2 relaxation (291 atoms, 6 k-points, 7 steps): 7.0 h on 32 vCPUs (AMD EPYC).", "VASP, MS2 relaxation, unfinished (291 atoms, 4 k-points): 10 h on 32 vCPUs (AMD EPYC).", "VASP, MS2 single point with band energies, unfinished, 3 runs (291 atoms): from 5.6 h (8 k-points) to 9.4 h (12 k-points) on 32 vCPUs, summing to 21 h.", "VASP, check of an input that wasn't run, unfinished: 2 s on 32 vCPUs (AMD EPYC).", "Together these used 1634 vCPU-hours."]}}